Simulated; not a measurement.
{"formula": "Ni2AuIn", "space_group": "I-4m2", "property": "band gap", "method": {"name": "HSE06, without phonons or spin–orbit coupling", "program": "dft", "known_error": "In our tests HSE06 closed several narrow gaps, of up to 0.3 eV, and an optical one of 0.75 eV. A zero can also be false where the real crystal has a lower symmetry."}, "caution": "The crystal's structure or ground state is in some doubt; see the notes after the results.", "structure": {"cell": {"a": 3.839, "c": 7.847}, "sites": [["Ni", "2a", 0, 0, 0], ["Ni", "2c", 0, 0.5, 0.25], ["Au", "2b", 0, 0, 0.5], ["In", "2d", 0, 0.5, 0.75]], "relaxed_in": "r²SCAN", "starting_structure": "a calculated one from the Alexandria database"}, "values": {"band_gap_eV": 0.0, "band_gap_with_spin_orbit_eV": null}, "ground_state": {"method": "r²SCAN", "program": "dft", "energy_above_hull_meV_per_atom": 108, "band_gap_eV": 0.0, "band_gap_with_spin_orbit_eV": 0.0, "magnetic_order": "none"}, "notes_on_the_results": {"notes": ["HSE06 with spin–orbit coupling wasn't run, since so plain a metal would have no gap with it either.", "The remaining notes are on the crystal's structure and ground state.", "Another structure of this formula, one from the Materials Project in space group Fm-3m, lies 44 meV per atom below the crystal."]}, "run_times": {"this_property": ["HSE06 single point with band energies (4 atoms, 245 k-points, bands at 6 k-points): 23 s on 16 vCPUs (Intel Xeon)."]}}